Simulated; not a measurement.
{"material": "Fm-3m ZrN(100) on Pm-3m ErMg(100)", "family": "joints between two conductors", "design": {"substrate": "ErMg", "film": "ZrN", "fit": 1}, "method": "One abrupt interface between two stoichiometric slabs in vacuum, at 0 K, with the film strained to the substrate. Indices are on the axes of each space group's standard setting. Each crystal was relaxed beforehand in r²SCAN+rVV10 in VASP. The learned potential PET-MAD ranked its faces and endings, and with D3 chose the arrangement, and but for magnetic metals and some other magnets set the film's thinning and inner displacements and each slab's far face, which DFT holds as they are. r²SCAN+rVV10 in our DFT code (PAW, 480 eV, dipole correction) relaxed up to 6 Å on each side of the interface, and the same atoms of each slab alone, for up to three pairs of endings. The values are those of the pair with the highest work of separation less the cost of its two cuts, which is the potential's less what the bare slabs gain in DFT.", "check_against_measurements": {"summary": "The works were compared with published values for 30 pairs. The 6 pairs of solid elements, whose values rest on estimated surface energies, were 0.27 J/m² off (root mean square), but the 24 of a metal on a carbide, nitride or boride, mostly measured as liquid drops and then raised by 28% (the median by which the solid metals' calculated surface energies exceed their liquids' measured surface tensions), were 1.3 J/m² too high on average, and their differences hardly beat predicting none (1.15 against 1.26 J/m²). The work functions of 41 faces, nearly all of elements, were 0.31 eV off, and 0.11 eV too low on average. Works between other compounds, and the distance, are unchecked. About a fifth of the library was added after this comparison: most of its magnets, ordered alloys and semimetals, every crystal of over 24 atoms, and those with Pr, Nd or a noble gas.", "properties": {"work of separation": {"bar": "missed, with an error in a change of 1.18 J/m², against a bar of 0.45 and 1.44 for predicting no change", "least_change_taken_as_resolved": "1.45 J/m²"}, "contact potential": {"bar": "missed, with an error in a change of 0.41 eV, against a bar of 0.30 and 0.82 for predicting no change", "least_change_taken_as_resolved": "0.45 eV"}}}, "known_limit": "Where our DFT code holds a lanthanide's 4f shell in the core, it uses pslibrary's PAW files with an added f projector. That projector was set by agreement with VASP, so a repeat in VASP isn't wholly independent.", "warnings": ["The 4f electrons of Er are held in the core, as for a trivalent atom, by pslibrary's PAW files with an added f projector that was set by agreement with VASP.", "Nothing tests how far the two crystals would react in time, or whether this interface could be grown. Other faces, endings or oxygen contents can give very different values."], "substrate": {"formula": "ErMg", "space_group": "Pm-3m", "lattice_lengths_A": [3.749, 3.749, 3.749], "face": "(100)", "cells_in_the_ending": 1, "outer_planes_before_relaxing": "Er, Mg at 1.9 Å", "on_the_relaxed_bare_face": "each element's outermost atom lies at a depth of 0.0 Å for Er and 1.8 Å for Mg", "bare_work_function_eV": 3.09}, "film": {"formula": "ZrN", "space_group": "Fm-3m", "lattice_lengths_A": [4.58, 4.58, 4.58], "face": "(100)", "cells_in_the_ending": 1, "outer_planes_before_relaxing": "ZrN, ZrN at 2.3 Å", "on_the_relaxed_bare_face": "each element's outermost atom lies at a depth of 0.0 Å for N and 0.1 Å for Zr", "note": "The lattice lengths are the unstrained crystal's, and the bare levels the strained film's.", "bare_work_function_eV": 2.19}, "fit": "5 cells of ZrN(100) on 4 of ErMg(100), with [031] along [010], in 56.2 Å² and 92 atoms; the film is strained by +3.5% and +3.5% in the plane and −1.1% along its normal", "values": {"work_of_separation_J_per_m2": 2.14, "shortest_distance_across_A": 2.35, "contact_potential_eV": -0.9}, "standard_errors": {}, "definitions": {"work_of_separation_J_per_m2": "The energy to part the interface into two relaxed slabs, with the film still strained.", "shortest_distance_across_A": "The shortest distance between an atom of the substrate and one of the film.", "contact_potential_eV": "The film's work function less the substrate's, on the bare faces that join."}, "search": ["the learned potential PET-MAD, with D3's dispersion, relaxed 32 placings of 2 pairs of endings, and has a work of separation of 2.14 J/m² for this one", "ErMg ends, before relaxing and in one cell of its face, in Er, Mg at 1.9 Å", "ZrN ends, before relaxing and in one cell of its face, in ZrN, ZrN at 2.3 Å", "the potential has no spin, and was given Y in place of Er"], "other_endings": ["in the same DFT with ErMg ending in Mg, Er at 1.9 Å, which ranks 0.73 J/m² behind: contact potential −1.38 eV and work of separation 1.42 J/m², with a bare work function of 3.57 eV for ErMg and N–Mg nearest across (its joined cell's furthest atom, of Er, moved 1.61 Å; less sure, for a rearranged joined cell and the start of a reaction or of mixing)"], "bonding": "shortest distance across 2.35 Å (N–Er, the film's atom first); contacts within 1.17 times their covalent radii and 0.7 Å of both atoms' shortest: N–Er 7.1 per nm² at 2.35 Å", "structure": {"cell_A": [[7.497, 0.0, 0.0], [0.0, 7.497, 0.0], [0.0, 0.0, 40.96]], "symbols": "Mg Er Mg Er Mg Er Mg Er Mg Er Mg Er Mg Er Mg Er Mg Er Mg Er Mg Er Mg Er Mg Er Mg Er Mg Er Mg Er Zr N Zr N Zr N Zr N Zr N Zr N Zr N Zr N Zr N Zr N Zr N Zr N Zr N Zr N Zr N Zr N Zr N Zr N Zr N Zr N Zr N Zr N Zr N Zr N Zr N Zr N Zr N Zr N Zr N Zr N", "substrate_atoms": 32, "positions_from_the_learned_potential_A": [[1.87, 1.87, 6.59], [7.5, 0.0, 8.58], [1.88, 1.87, 10.52], [0.0, 0.0, 12.42], [1.87, 1.87, 14.3], [7.5, 0.01, 16.22], [1.89, 1.89, 18.0], [7.07, 6.74, 20.55], [1.87, 5.62, 6.59], [7.5, 3.75, 8.58], [1.88, 5.62, 10.52], [0.0, 3.75, 12.42], [1.87, 5.62, 14.3], [7.48, 3.75, 16.21], [1.86, 5.61, 18.27], [0.73, 3.32, 20.55], [5.62, 1.87, 6.59], [3.75, 0.0, 8.58], [5.62, 1.87, 10.52], [3.75, 0.0, 12.42], [5.62, 1.87, 14.3], [3.76, 7.5, 16.22], [5.61, 1.88, 18.43], [2.98, 0.41, 20.55], [5.62, 5.62, 6.59], [3.75, 3.75, 8.58], [5.62, 5.62, 10.52], [3.75, 3.75, 12.42], [5.62, 5.62, 14.3], [3.75, 3.74, 16.21], [5.62, 5.61, 18.0], [4.15, 4.49, 20.55], [4.11, 4.86, 34.2], [6.36, 4.11, 34.37], [4.86, 7.11, 32.04], [4.11, 4.86, 32.08], [4.11, 4.86, 29.79], [1.86, 5.61, 29.79], [4.86, 7.11, 27.52], [4.11, 4.86, 27.52], [4.09, 4.85, 25.24], [4.87, 7.1, 25.25], [4.89, 7.11, 23.07], [4.11, 4.8, 22.95], [5.61, 1.86, 34.2], [0.36, 1.11, 34.37], [6.36, 4.11, 32.04], [5.61, 1.86, 32.08], [5.61, 1.86, 29.79], [3.36, 2.61, 29.79], [6.36, 4.11, 27.52], [5.61, 1.86, 27.52], [5.61, 1.86, 25.3], [6.35, 4.12, 25.25], [6.33, 4.11, 23.07], [5.61, 1.86, 23.05], [1.11, 3.36, 34.2], [3.36, 2.61, 34.37], [1.86, 5.61, 32.04], [1.11, 3.36, 32.08], [1.11, 3.36, 29.79], [6.36, 4.11, 29.79], [1.86, 5.61, 27.52], [1.11, 3.36, 27.52], [1.1, 3.38, 25.24], [1.86, 5.61, 25.21], [1.86, 5.61, 22.96], [1.05, 3.36, 22.95], [2.61, 0.36, 34.2], [4.86, 7.11, 34.37], [3.36, 2.61, 32.04], [2.61, 0.36, 32.08], [2.61, 0.36, 29.79], [0.36, 1.11, 29.79], [3.36, 2.61, 27.52], [2.61, 0.36, 27.52], [2.62, 0.34, 25.24], [3.35, 2.61, 25.25], [3.36, 2.58, 23.07], [2.68, 0.36, 22.95], [7.11, 6.36, 34.2], [1.86, 5.61, 34.37], [0.36, 1.11, 32.04], [7.11, 6.36, 32.08], [7.11, 6.36, 29.79], [4.86, 7.11, 29.79], [0.36, 1.11, 27.52], [7.11, 6.36, 27.52], [7.13, 6.37, 25.24], [0.37, 1.12, 25.25], [0.36, 1.14, 23.07], [7.11, 6.43, 22.95]], "relaxed_positions_A": [[1.87, 1.87, 6.59], [7.5, 0.0, 8.58], [1.88, 1.87, 10.52], [0.0, 0.0, 12.42], [1.87, 1.87, 14.3], [7.51, 0.02, 16.19], [1.88, 1.88, 17.92], [7.13, 6.64, 20.39], [1.87, 5.62, 6.59], [7.5, 3.75, 8.58], [1.88, 5.62, 10.52], [0.0, 3.75, 12.42], [1.87, 5.62, 14.3], [7.47, 3.76, 16.19], [1.87, 5.62, 18.11], [0.83, 3.39, 20.39], [5.62, 1.87, 6.59], [3.75, 0.0, 8.58], [5.62, 1.87, 10.52], [3.75, 0.0, 12.42], [5.62, 1.87, 14.3], [3.77, 7.48, 16.19], [5.62, 1.87, 18.34], [2.89, 0.35, 20.39], [5.62, 5.62, 6.59], [3.75, 3.75, 8.58], [5.62, 5.62, 10.52], [3.75, 3.75, 12.42], [5.62, 5.62, 14.3], [3.74, 3.72, 16.18], [5.62, 5.62, 17.92], [4.09, 4.59, 20.39], [4.11, 4.86, 33.98], [6.36, 4.11, 34.14], [4.86, 7.11, 31.82], [4.11, 4.86, 31.85], [4.11, 4.86, 29.56], [1.86, 5.61, 29.56], [4.86, 7.11, 27.3], [4.11, 4.86, 27.3], [4.1, 4.87, 25.01], [4.86, 7.11, 25.04], [4.89, 7.13, 22.85], [4.14, 4.79, 22.73], [5.61, 1.86, 33.98], [0.36, 1.12, 34.14], [6.36, 4.11, 31.82], [5.61, 1.86, 31.85], [5.61, 1.86, 29.56], [3.36, 2.61, 29.56], [6.36, 4.11, 27.3], [5.61, 1.86, 27.3], [5.61, 1.87, 25.08], [6.36, 4.12, 25.04], [6.33, 4.1, 22.85], [5.61, 1.86, 22.85], [1.11, 3.36, 33.98], [3.36, 2.61, 34.14], [1.86, 5.61, 31.82], [1.11, 3.36, 31.85], [1.11, 3.36, 29.56], [6.36, 4.11, 29.56], [1.86, 5.61, 27.3], [1.11, 3.36, 27.3], [1.12, 3.38, 25.01], [1.86, 5.61, 25.02], [1.86, 5.61, 22.77], [1.04, 3.34, 22.73], [2.61, 0.36, 33.98], [4.86, 7.11, 34.14], [3.36, 2.61, 31.82], [2.61, 0.36, 31.85], [2.61, 0.37, 29.56], [0.36, 1.12, 29.56], [3.36, 2.61, 27.3], [2.61, 0.37, 27.3], [2.61, 0.35, 25.01], [3.36, 2.61, 25.04], [3.38, 2.58, 22.85], [2.68, 0.39, 22.73], [7.11, 6.36, 33.98], [1.86, 5.61, 34.14], [0.36, 1.11, 31.82], [7.11, 6.36, 31.85], [7.11, 6.36, 29.56], [4.86, 7.11, 29.56], [0.36, 1.12, 27.3], [7.11, 6.36, 27.3], [7.13, 6.36, 25.01], [0.37, 1.12, 25.04], [0.35, 1.15, 22.85], [7.09, 6.43, 22.73]], "largest_force_eV_per_A": 0.023}, "run_times": ["structure search with the learned potential PET-MAD and D3 (92 atoms): 94 s on 16 vCPUs (Intel Xeon).", "r²SCAN+rVV10 relaxation of a slab in our DFT code, 5 runs (32 to 92 atoms): 24 to 347 s each on 16 vCPUs (AMD EPYC, Intel Xeon).", "r²SCAN+rVV10 single point of a slab in our DFT code, 5 runs (32 to 92 atoms): 15 to 338 s each on 16 vCPUs (AMD EPYC, Intel Xeon)."]}